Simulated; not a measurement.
{"formula": "Ti2AuAl2", "space_group": "P4/mbm", "property": "Mössbauer parameters", "of": {"nucleus": "197Au"}, "method": {"name": "r²SCAN", "program": "dft", "known_error": "Those of linear gold(I) were 11 to 38% too small, and those of square-planar gold(III) up to 1.9 mm/s off, most of all where the measured one is near zero."}, "notes": ["Spin–orbit coupling is left out, which can move the gradients at and beside Au. In our tests it moved some heavy elements' by next to nothing, and Bi's in Bi₂Se₃ by over half.", "The line was fitted to shifts from −1.47 to +2.45 mm/s, so one outside that range may be further off."], "values": {"sites": {"Au": {"isomer_shift_mm_per_s": null, "quadrupole_splitting_mm_per_s": 0.0, "Vzz_1e21_V_per_m2": -0.04, "asymmetry": 0, "Vzz_axis": "along c"}}}, "structure": {"cell": {"a": 6.422, "c": 4.026}, "sites": [["Ti", "4g", 0.1581, 0.6581, 0], ["Au", "2b", 0, 0, 0.5], ["Al", "4h", 0.361, 0.861, 0.5]], "relaxed_in": "r²SCAN", "starting_structure": "a calculated one from the Alexandria database"}, "ground_state": {"method": "r²SCAN", "program": "dft", "energy_above_hull_meV_per_atom": 75, "magnetic_order": "none"}, "notes_on_the_results": {"notes": ["The parameters are for atoms at rest. Velocities are for the γ ray of 77.3 keV. The splitting has the sign of eQVzz, for the ground level's tabulated quadrupole moment Q of +547 mb (Stone, IAEA, INDC(NDS)-0833, 2021).", "At Au the isomer shift comes out as +4.03 mm/s.", "By Löwdin's projections in the DFT code, Au's d orbitals hold 9.52 electrons, and dxy + dx²−y² − (dxz + dyz)/2 − dz² is −0.11, with z along the axis of Vzz. These counts move charge from anions to cations, so they compare only between sites with like neighbours, and to about 0.03 electron. A positive imbalance makes Vzz more positive, but uneven p orbitals, which aren't counted, often outweigh it.", "The isomer shift is against a source in Pt, from the density at the nucleus by a straight line that is fitted to the measured shifts of 12 sites. It misses those by nearly a fifth of their range, so the shift isn't given as a value."]}, "run_times": {"this_property": ["r²SCAN single point with electric field gradients (10 atoms, 2,268 k-points): 38 s on 4 vCPUs (Intel Xeon).", "r²SCAN single point with electric field gradients on a coarser k-mesh as a check (10 atoms, 1,078 k-points): 34 s on 4 vCPUs (Intel Xeon).", "r²SCAN single point (10 atoms, 512 k-points): 19 s on 4 vCPUs (AMD EPYC).", "Together these used 6.1 vCPU-minutes."]}}